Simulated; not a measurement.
{"formula": "C7H13IO5", "space_group": "C2", "property": "Bader charges", "method": {"name": "r²SCAN+rVV10, with Bader's analysis of the density", "program": "our DFT code", "known_error": "In our tests on over 100 crystals, our DFT code's and VASP's mean charges of an element differed by 0.01 e in the median, and by about 0.3 e at most, in perchlorates, where our DFT code's match a calculation with all the electrons."}, "notes": ["Sites are numbered by element in the order of the structure's list, and are given only where an element's atoms differ by 0.05 e or more.", "A Bader charge is not an oxidation state: in a salt it's usually smaller, and in an alloy it also counts how the atoms share the space.", "Our own script averages the atoms' charges, and gives any maximum of the density on a bond between two like atoms of a non-metal or metalloid to those atoms.", "The values leave out spin–orbit coupling.", "The remaining notes are on the crystal's structure and ground state.", "In a crystal of molecules, the gap in r²SCAN+rVV10 was typically 35 to 45% narrower than by G₀W₀ in our tests."], "values": {"mean_charges_e": {"C": 0.33, "H": 0.27, "O": -1.19, "I": 0.07}, "charges_of_unlike_sites_e": {"C1": -0.29, "C2": 0.56, "C3": 0.02, "C4": 0.54, "C5": 0.52, "C6": 0.51, "C7": 0.48, "H1": 0.63, "H2": 0.65, "H3": 0.08, "H4": 0.05, "H5": 0.05, "H6": 0.64, "H7": 0.04, "H8": 0.02, "H9": 0.62, "H10": 0.08, "H11": 0.03, "H12": 0.63, "H13": 0.03, "O1": -1.2, "O2": -1.2, "O3": -1.25, "O4": -1.12, "O5": -1.19}, "mean_basin_volumes_Å3": {"C": 7.7, "H": 4.6, "O": 15.6, "I": 45.5}}, "structure": {"cell": {"a": 16.471, "b": 4.451, "c": 15.262, "beta": 119.01}, "sites": [["C", "4c", 0.0124, 0, 0.3141], ["C", "4c", 0.024, 0.1398, 0.2312], ["C", "4c", 0.0678, 0.9767, 0.685], ["C", "4c", 0.0633, 0.3253, 0.8366], ["C", "4c", 0.1481, 0.1311, 0.8651], ["C", "4c", 0.1574, 0.0867, 0.7715], ["C", "4c", 0.224, 0.3497, 0.6867], ["H", "4c", 0.0245, 0.6181, 0.9013], ["H", "4c", 0.0774, 1.0035, 0.1466], ["H", "4c", 0.0712, 0.8725, 0.6226], ["H", "4c", 0.0654, 0.5163, 0.7926], ["H", "4c", 0.0833, 0.2946, 0.2634], ["H", "4c", 0.111, 0.2383, 0.0383], ["H", "4c", 0.1377, 0.9127, 0.8911], ["H", "4c", 0.173, 0.2798, 0.6108], ["H", "4c", 0.1903, 0.0138, 0.1063], ["H", "4c", 0.2125, 0.9225, 0.7872], ["H", "4c", 0.2174, 0.6928, 0.2829], ["H", "4c", 0.2359, 0.6001, 0.0108], ["H", "4c", 0.2497, 0.573, 0.6834], ["O", "4c", 0.0408, 0.9135, 0.1764], ["O", "4c", 0.0605, 0.4308, 0.9224], ["O", "4c", 0.1422, 0.144, 0.1045], ["O", "4c", 0.1843, 0.3709, 0.7507], ["O", "4c", 0.2305, 0.2636, 0.9424], ["I", "4c", 0.1336, 0.8089, 0.4328]], "relaxed_in": "r²SCAN+rVV10", "starting_structure": "a measured one from the Crystallography Open Database"}, "ground_state": {"method": "r²SCAN+rVV10", "program": "our DFT code", "energy_above_hull_meV_per_atom": 223, "magnetic_order": "none"}, "notes_on_the_results": {"notes": ["The basins leave out 3% of the cell, where the density is under 0.001 electrons per bohr³.", "The remaining notes are on the crystal's structure and ground state.", "Its volume ends 6% smaller than in the measured structure from which it began. The calculation leaves out thermal and zero-point expansion."]}, "run_times": {"this_property": ["Our DFT code, r²SCAN+rVV10 single point with Bader charges (52 atoms, 108 k-points): 25 s on 16 vCPUs (AMD EPYC)."]}}